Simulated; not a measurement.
{"material": "Ag(111) on Sn-ended CaSnO₃(010) (orthorhombic perovskite structure)", "family": "metal films on oxides and halides", "design": {"metal": "Ag(111)", "substrate": "CaSnO3(010):Sn"}, "interface": "Ag(111) on Sn-ended CaSnO₃(010) (orthorhombic perovskite structure)", "metal_structure": "fcc", "model": "A clean film on a clean face, at 0 K. It is strained to a common cell with at least six of its atoms to a layer, and never to a smaller one or a multiple of that, even where the two lattices match, so it usually meets the face at many different sites. The work of adhesion is the work to part them, or twice the metal's surface energy if that is less. The contact angle follows from it by the Young–Dupré equation.", "method": "r²SCAN+rVV10 with PAW at 450 eV, in the DFT code. The learned potential PET-MAD searched for the face's reconstruction and the film's placing, and DFT relaxed the lowest that it found, with the ceramic's lower half held and the film's outer layers rigid. There is no dipole correction. Each material's crystal and surface energy, and an insulator's band edges, were calculated once beforehand, and aren't among this design's timed runs.", "check_against_measurements": {"summary": "The work of adhesion was compared with published wetting, mostly read at second hand (Harding 1970, Ogino 1973, Li 1992, Gladkikh 2015, and others). Nearly all is of liquid drops, whose works were divided by 0.78, the median ratio of the liquids' measured tensions to the calculated surface energies. On 46 pairs, changes were 0.73 J/m² off, against 0.84 for predicting none, but changes of substrate alone were no better than predicting none, and Fe, Co and Ni on silica came out about 1 J/m² too low. So the least change is supported only for a change of metal. A single contact angle, fitted to all pairs, does better, at 0.60. Pairs that reacted in the laboratory were left out, though some are allowed here, such as Ti on MgO. The angle was not scored, and the height and the barrier are unchecked. Three pairs that were found later, on Y₂O₃ and BaTiO₃, were missed by 0.4 to 0.6 J/m², and leave those figures nearly as they are. Only 16 of the listed crystals were compared, so the rest are unchecked, as are films of Sb, Bi and compounds.", "properties": {"work of adhesion": {"bar": "missed, with an error in a change of 0.73 J/m² where at most 0.45 was allowed, and 73% of signs right where 80% were needed", "least_change_taken_as_resolved": "0.8 J/m²"}}, "failed": {"a work of adhesion's change between two substrates": "an error in a change of 0.68 J/m², against a bar of 0.45 and 0.60 for predicting no change"}}, "warnings": ["This face's ending names its highest atoms, or an ionic crystal's highest cation, which needn't make up its whole outer plane."], "work_of_adhesion_J_per_m2": 1.23, "work_to_part_J_per_m2": 1.23, "work_to_part_before_sides_relax_J_per_m2": 1.39, "work_to_part_by_PET_MAD_J_per_m2": 0.81, "given_back_as_sides_relax_J_per_m2": {"film": 0.02, "ceramic": 0.14}, "contact_angle_degrees": 90, "metal_surface_energy_J_per_m2": 1.24, "ceramic_surface_energy_mean_of_both_faces_J_per_m2": 1.57, "first_layer_above_highest_ceramic_atom_angstrom": 2.07, "first_layer_to_nearest_ceramic_atom": {"Ag–Ca": {"least_angstrom": 4.52, "mean_angstrom": 4.86, "film_atoms": 13, "film_atoms_near_the_least": 6, "near_means_within_angstrom": 0.35}, "Ag–O": {"least_angstrom": 2.31, "mean_angstrom": 2.76, "film_atoms": 13, "film_atoms_near_the_least": 6, "near_means_within_angstrom": 0.35}, "Ag–Sn": {"least_angstrom": 2.84, "mean_angstrom": 3.11, "film_atoms": 13, "film_atoms_near_the_least": 8, "near_means_within_angstrom": 0.35}}, "in_the_top_angstrom_of_a_cell_of_the_bare_face": "4 O and 2 Sn", "area_angstrom2": 93.5, "film_principal_strains": [0.0481, -0.0457], "angle_as_laid_between_film_shortest_in_plane_bond_and_face_shortest_repeat_degrees": 8.4, "k_mesh": [4, 2, 1], "electron_barrier_with_HSE06_edges_eV": 1.33, "ceramic_HSE06_gap_on_its_mesh_eV": 4.28, "barrier_range_over_the_middle_atoms_eV": 0.1, "barrier_definition": "The bulk's HSE06 conduction edge, lined up on the electrostatic potential at the slab's middle atoms, less the slab's r²SCAN+rVV10 Fermi level. The range is the span of those atoms' line-ups. That span is between single sites of a thin, relaxed slab, and isn't the mean's error. In 173 test designs the innermost atoms alone moved the mean by at most about 0.25 eV.", "bulk_HSE06_and_r2SCAN_edges_seconds_on_16_CPUs": 194, "crystals": ["CaSnO₃ is indexed in Pnma, with a = 5.670 Å, b = 7.870 Å, c = 5.498 Å, as DFT relaxed it. It started from the Crystallography Open Database's entry 9015404, which PET-MAD relaxed first."], "structure_relaxed_by_PET_MAD": {"cell_angstrom": [[5.498, 5.67, 0.0], [-10.995, 5.67, 0.0], [0.0, 0.0, 34.575]], "elements": ["Ca", "Ca", "Ca", "Ca", "Ca", "Ca", "O", "O", "O", "O", "O", "O", "O", "O", "O", "O", "O", "O", "Sn", "Sn", "Sn", "Sn", "Sn", "Sn", "O", "O", "O", "O", "O", "O", "Ca", "Ca", "Ca", "Ca", "Ca", "Ca", "O", "O", "O", "O", "O", "O", "O", "O", "O", "O", "O", "O", "Sn", "Sn", "Sn", "Sn", "Sn", "Sn", "O", "O", "O", "O", "O", "O", "Ca", "Ca", "Ca", "Ca", "Ca", "Ca", "O", "O", "O", "O", "O", "O", "O", "O", "O", "O", "O", "O", "Sn", "Sn", "Sn", "Sn", "Sn", "Sn", "O", "O", "O", "O", "O", "O", "Ca", "Ca", "Ca", "Ca", "Ca", "Ca", "O", "O", "O", "O", "O", "O", "O", "O", "O", "O", "O", "O", "Sn", "Sn", "Sn", "Sn", "Sn", "Sn", "O", "O", "O", "O", "O", "O", "Ag", "Ag", "Ag", "Ag", "Ag", "Ag", "Ag", "Ag", "Ag", "Ag", "Ag", "Ag", "Ag", "Ag", "Ag", "Ag", "Ag", "Ag", "Ag", "Ag", "Ag", "Ag", "Ag", "Ag", "Ag", "Ag", "Ag", "Ag", "Ag", "Ag", "Ag", "Ag", "Ag", "Ag", "Ag", "Ag", "Ag", "Ag", "Ag", "Ag", "Ag", "Ag", "Ag", "Ag", "Ag", "Ag", "Ag", "Ag", "Ag", "Ag", "Ag", "Ag"], "positions_angstrom": [[-2.626, 6.03, 5.681], [-8.124, 6.03, 5.681], [2.871, 6.03, 5.681], [-5.625, 8.865, 5.681], [-0.128, 3.195, 5.681], [-5.625, 3.195, 5.681], [-2.274, 8.276, 5.5], [-7.772, 8.276, 5.5], [-2.274, 2.606, 5.5], [-5.977, 5.441, 5.5], [5.018, 5.441, 5.5], [-0.48, 5.441, 5.5], [-3.784, 10.258, 7.066], [1.713, 4.588, 7.066], [-3.784, 4.588, 7.066], [-4.467, 7.424, 7.066], [1.03, 1.754, 7.066], [1.03, 7.424, 7.066], [-2.768, 8.521, 7.451], [2.73, 2.85, 7.451], [-2.768, 2.85, 7.451], [-5.483, 5.686, 7.451], [0.014, 0.015, 7.451], [0.014, 5.686, 7.451], [-1.702, 6.779, 7.883], [-7.2, 6.779, 7.883], [-1.702, 1.109, 7.883], [-6.549, 3.944, 7.883], [-6.549, 9.614, 7.883], [-1.052, 3.944, 7.883], [-8.173, 5.36, 9.44], [2.822, 5.36, 9.44], [-2.675, 5.36, 9.44], [-0.076, 8.195, 9.439], [-5.574, 8.195, 9.439], [-0.076, 2.525, 9.439], [-3.317, 8.728, 9.436], [2.181, 3.057, 9.436], [-3.317, 3.057, 9.436], [-4.932, 5.892, 9.436], [-10.43, 5.892, 9.436], [0.565, 5.892, 9.436], [-6.579, 3.97, 10.986], [-6.579, 9.64, 10.986], [-1.081, 3.97, 10.986], [-1.669, 6.805, 10.986], [-7.166, 6.805, 10.986], [-1.669, 1.135, 10.986], [-5.497, 5.67, 11.4], [-10.994, 5.67, 11.4], [0.001, 5.67, 11.4], [-2.751, 8.505, 11.4], [2.747, 2.834, 11.4], [-2.751, 2.834, 11.4], [-4.414, 7.367, 11.836], [1.084, 1.697, 11.836], [1.084, 7.367, 11.836], [-3.832, 10.203, 11.836], [1.665, 4.532, 11.836], [-3.832, 4.532, 11.836], [-2.826, 5.974, 13.37], [-8.319, 5.97, 13.374], [2.668, 5.975, 13.373], [-5.427, 8.806, 13.369], [0.077, 3.135, 13.365], [-5.427, 3.142, 13.371], [-2.186, 8.295, 13.385], [-7.685, 8.296, 13.387], [-2.183, 2.629, 13.39], [-6.057, 5.463, 13.388], [4.922, 5.459, 13.384], [-0.565, 5.454, 13.389], [-3.837, 10.216, 14.947], [1.669, 4.547, 14.957], [-3.822, 4.553, 14.957], [-4.423, 7.382, 14.95], [1.073, 1.711, 14.941], [1.072, 7.39, 14.954], [-2.759, 8.518, 15.353], [2.744, 2.837, 15.36], [-2.75, 2.848, 15.361], [-5.497, 5.681, 15.364], [-0.011, 0.012, 15.352], [0.002, 5.677, 15.358], [-1.651, 6.833, 15.793], [-7.155, 6.822, 15.801], [-1.667, 1.162, 15.81], [-6.597, 3.996, 15.782], [-6.599, 9.662, 15.807], [-1.1, 4.001, 15.837], [-8.172, 5.382, 17.34], [2.838, 5.36, 17.342], [-2.652, 5.404, 17.328], [-0.114, 8.224, 17.291], [-5.587, 8.219, 17.343], [-0.089, 2.546, 17.37], [-3.324, 8.705, 17.353], [2.165, 3.032, 17.354], [-3.364, 3.074, 17.359], [-4.902, 5.886, 17.368], [-10.433, 5.88, 17.335], [0.595, 5.907, 17.356], [-6.644, 4.053, 18.791], [-6.673, 9.709, 18.85], [-1.182, 4.066, 18.884], [-1.559, 6.9, 18.821], [-7.076, 6.893, 18.807], [-1.611, 1.213, 18.836], [-5.49, 5.65, 19.318], [-10.993, 5.634, 19.284], [0.035, 5.663, 19.301], [-2.742, 8.501, 19.311], [2.712, 2.786, 19.318], [-2.782, 2.819, 19.285], [-4.412, 7.385, 19.786], [0.982, 1.728, 19.712], [1.109, 7.363, 19.917], [-3.777, 10.267, 19.695], [1.688, 4.54, 19.725], [-3.816, 4.541, 19.87], [-3.567, 10.8, 21.953], [0.58, 13.824, 21.944], [-0.712, 11.22, 22.07], [-5.252, 13.021, 21.944], [-6.521, 10.414, 22.0], [-2.281, 13.468, 22.051], [-8.196, 12.612, 21.936], [-3.977, 15.658, 22.017], [-10.005, 14.742, 21.956], [-11.253, 12.112, 22.052], [-6.933, 15.194, 21.964], [-12.907, 14.281, 22.053], [-8.631, 17.356, 21.813], [-2.269, 11.733, 24.375], [-3.537, 9.125, 24.346], [0.734, 12.175, 24.335], [-3.927, 13.946, 24.349], [-5.168, 11.34, 24.329], [-0.937, 14.374, 24.366], [-6.875, 13.495, 24.312], [-8.148, 10.886, 24.353], [-8.596, 15.66, 24.297], [-9.837, 13.06, 24.334], [-5.61, 16.109, 24.358], [-11.542, 15.211, 24.384], [-12.861, 12.581, 24.353], [-0.876, 12.663, 26.722], [-2.144, 10.046, 26.722], [-3.413, 7.429, 26.722], [-2.567, 14.844, 26.722], [-3.836, 12.227, 26.722], [-5.104, 9.61, 26.722], [-5.527, 14.408, 26.722], [-6.796, 11.79, 26.722], [-7.219, 16.588, 26.722], [-8.488, 13.971, 26.722], [-9.756, 11.354, 26.722], [-10.179, 16.152, 26.722], [-11.448, 13.535, 26.722], [-3.695, 10.627, 29.075], [0.534, 13.681, 29.075], [-0.734, 11.064, 29.075], [-5.386, 12.808, 29.075], [-6.655, 10.191, 29.075], [-2.426, 13.244, 29.075], [-8.347, 12.372, 29.075], [-4.118, 15.425, 29.075], [-10.038, 14.553, 29.075], [-11.307, 11.936, 29.075], [-7.078, 14.989, 29.075], [-12.998, 14.117, 29.075], [-8.769, 17.17, 29.075]]}, "structure_relaxed_by_DFT": {"cell_angstrom": [[5.498, 5.67, 0.0], [-10.995, 5.67, 0.0], [0.0, 0.0, 34.575]], "elements": ["Ca", "Ca", "Ca", "Ca", "Ca", "Ca", "O", "O", "O", "O", "O", "O", "O", "O", "O", "O", "O", "O", "Sn", "Sn", "Sn", "Sn", "Sn", "Sn", "O", "O", "O", "O", "O", "O", "Ca", "Ca", "Ca", "Ca", "Ca", "Ca", "O", "O", "O", "O", "O", "O", "O", "O", "O", "O", "O", "O", "Sn", "Sn", "Sn", "Sn", "Sn", "Sn", "O", "O", "O", "O", "O", "O", "Ca", "Ca", "Ca", "Ca", "Ca", "Ca", "O", "O", "O", "O", "O", "O", "O", "O", "O", "O", "O", "O", "Sn", "Sn", "Sn", "Sn", "Sn", "Sn", "O", "O", "O", "O", "O", "O", "Ca", "Ca", "Ca", "Ca", "Ca", "Ca", "O", "O", "O", "O", "O", "O", "O", "O", "O", "O", "O", "O", "Sn", "Sn", "Sn", "Sn", "Sn", "Sn", "O", "O", "O", "O", "O", "O", "Ag", "Ag", "Ag", "Ag", "Ag", "Ag", "Ag", "Ag", "Ag", "Ag", "Ag", "Ag", "Ag", "Ag", "Ag", "Ag", "Ag", "Ag", "Ag", "Ag", "Ag", "Ag", "Ag", "Ag", "Ag", "Ag", "Ag", "Ag", "Ag", "Ag", "Ag", "Ag", "Ag", "Ag", "Ag", "Ag", "Ag", "Ag", "Ag", "Ag", "Ag", "Ag", "Ag", "Ag", "Ag", "Ag", "Ag", "Ag", "Ag", "Ag", "Ag", "Ag"], "positions_angstrom": [[-2.626, 6.03, 5.681], [-8.124, 6.03, 5.681], [2.871, 6.03, 5.681], [-5.625, 8.865, 5.681], [-0.128, 3.195, 5.681], [-5.625, 3.195, 5.681], [-2.274, 8.276, 5.5], [-7.772, 8.276, 5.5], [-2.274, 2.606, 5.5], [-5.977, 5.441, 5.5], [5.018, 5.441, 5.5], [-0.48, 5.441, 5.5], [-3.784, 10.258, 7.066], [1.713, 4.588, 7.066], [-3.784, 4.588, 7.066], [-4.467, 7.424, 7.066], [1.03, 1.754, 7.066], [1.03, 7.424, 7.066], [-2.768, 8.521, 7.451], [2.73, 2.85, 7.451], [-2.768, 2.85, 7.451], [-5.483, 5.686, 7.451], [0.014, 0.015, 7.451], [0.014, 5.686, 7.451], [-1.702, 6.779, 7.883], [-7.2, 6.779, 7.883], [-1.702, 1.109, 7.883], [-6.549, 3.944, 7.883], [-6.549, 9.614, 7.883], [-1.052, 3.944, 7.883], [-8.173, 5.36, 9.44], [2.822, 5.36, 9.44], [-2.675, 5.36, 9.44], [-0.076, 8.195, 9.439], [-5.574, 8.195, 9.439], [-0.076, 2.525, 9.439], [-3.317, 8.728, 9.436], [2.181, 3.057, 9.436], [-3.317, 3.057, 9.436], [-4.932, 5.892, 9.436], [-10.43, 5.892, 9.436], [0.565, 5.892, 9.436], [-6.579, 3.97, 10.986], [-6.579, 9.64, 10.986], [-1.081, 3.97, 10.986], [-1.669, 6.805, 10.986], [-7.166, 6.805, 10.986], [-1.669, 1.135, 10.986], [-5.497, 5.67, 11.4], [-10.994, 5.67, 11.4], [0.001, 5.67, 11.4], [-2.751, 8.505, 11.4], [2.747, 2.834, 11.4], [-2.751, 2.834, 11.4], [-4.414, 7.367, 11.836], [1.084, 1.697, 11.836], [1.084, 7.367, 11.836], [-3.832, 10.203, 11.836], [1.665, 4.532, 11.836], [-3.832, 4.532, 11.836], [-2.824, 5.977, 13.367], [-8.318, 5.978, 13.366], [2.67, 5.982, 13.367], [-5.422, 8.813, 13.365], [0.077, 3.142, 13.363], [-5.419, 3.146, 13.368], [-2.176, 8.288, 13.373], [-7.676, 8.29, 13.375], [-2.181, 2.624, 13.381], [-6.06, 5.455, 13.377], [4.921, 5.455, 13.373], [-0.567, 5.453, 13.378], [-3.838, 10.205, 14.904], [1.664, 4.538, 14.917], [-3.826, 4.54, 14.928], [-4.412, 7.371, 14.914], [1.086, 1.701, 14.906], [1.083, 7.382, 14.927], [-2.754, 8.515, 15.334], [2.746, 2.839, 15.341], [-2.748, 2.843, 15.353], [-5.49, 5.679, 15.346], [0.0, 0.009, 15.333], [0.008, 5.677, 15.342], [-1.651, 6.827, 15.773], [-7.148, 6.822, 15.78], [-1.659, 1.155, 15.786], [-6.591, 3.992, 15.77], [-6.593, 9.66, 15.781], [-1.093, 3.994, 15.804], [-8.147, 5.377, 17.326], [2.852, 5.361, 17.33], [-2.637, 5.383, 17.315], [-0.099, 8.216, 17.292], [-5.597, 8.21, 17.322], [-0.093, 2.538, 17.347], [-3.338, 8.721, 17.307], [2.164, 3.042, 17.316], [-3.345, 3.067, 17.343], [-4.889, 5.889, 17.328], [-10.405, 5.888, 17.298], [0.605, 5.906, 17.318], [-6.635, 4.045, 18.781], [-6.651, 9.711, 18.818], [-1.158, 4.061, 18.83], [-1.57, 6.89, 18.787], [-7.075, 6.889, 18.786], [-1.598, 1.205, 18.803], [-5.472, 5.65, 19.272], [-10.969, 5.638, 19.239], [0.04, 5.657, 19.26], [-2.752, 8.492, 19.248], [2.719, 2.795, 19.273], [-2.763, 2.814, 19.283], [-4.424, 7.404, 19.754], [0.991, 1.743, 19.692], [1.074, 7.383, 19.849], [-3.761, 10.267, 19.676], [1.72, 4.567, 19.69], [-3.79, 4.568, 19.836], [-3.565, 10.813, 21.909], [0.6, 13.83, 21.895], [-0.696, 11.212, 22.012], [-5.275, 13.001, 21.898], [-6.546, 10.375, 21.909], [-2.277, 13.445, 21.992], [-8.182, 12.601, 21.889], [-3.974, 15.652, 21.974], [-9.999, 14.712, 21.901], [-11.247, 12.112, 21.989], [-6.93, 15.19, 21.877], [-12.886, 14.292, 21.987], [-8.631, 17.348, 21.764], [-2.26, 11.716, 24.29], [-3.531, 9.11, 24.252], [0.746, 12.161, 24.242], [-3.925, 13.921, 24.261], [-5.181, 11.311, 24.231], [-0.933, 14.354, 24.273], [-6.869, 13.488, 24.231], [-8.135, 10.87, 24.268], [-8.584, 15.65, 24.211], [-9.826, 13.041, 24.254], [-5.61, 16.093, 24.26], [-11.526, 15.202, 24.29], [-12.85, 12.575, 24.257], [-0.891, 12.666, 26.587], [-2.159, 10.049, 26.587], [-3.428, 7.432, 26.587], [-2.582, 14.847, 26.587], [-3.851, 12.23, 26.587], [-5.12, 9.613, 26.587], [-5.542, 14.411, 26.587], [-6.811, 11.794, 26.587], [-7.234, 16.592, 26.587], [-8.503, 13.975, 26.587], [-9.771, 11.358, 26.587], [-10.194, 16.156, 26.587], [-11.463, 13.539, 26.587], [-3.71, 10.631, 28.94], [0.519, 13.684, 28.94], [-0.75, 11.067, 28.94], [-5.401, 12.812, 28.94], [-6.67, 10.195, 28.94], [-2.441, 13.248, 28.94], [-8.362, 12.376, 28.94], [-4.133, 15.429, 28.94], [-10.053, 14.556, 28.94], [-11.322, 11.94, 28.94], [-7.093, 14.993, 28.94], [-13.013, 14.12, 28.94], [-8.784, 17.174, 28.94]]}, "run_times": ["search of a film's placings with PET-MAD (172 atoms): 134 s on 16 vCPUs (AMD EPYC).", "r²SCAN+rVV10 relaxation of a slab, 5 runs (52 to 172 atoms): 92 to 815 s each on 16 vCPUs (Intel Xeon).", "r²SCAN+rVV10 levels of a slab (172 atoms): 172 s on 16 vCPUs (AMD EPYC)."]}